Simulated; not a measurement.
{"material": "amorphous Si₅₉Mg₄₁ oxynitride with 21% N", "family": "silicate glasses and oxynitrides", "design": {"base": "Si", "second": "Mg", "second_percent": 41, "third": null, "third_percent": 0, "fourth": null, "fourth_percent": 0, "nitrogen": 21}, "nominal_atomic_percent": {"Mg": 16.81, "N": 12.39, "O": 46.61, "Si": 24.19}, "method": "The learned potential PET-MAD-S 1.6 cooled 6 melts of about 97 atoms (starting temperature 3700 to 4200 K) at 82 to 91 K/ps, with its pressure corrected to DFT's, to 45% of their starting temperature, and then to 300 K in a few ps. r²SCAN+rVV10 then relaxed each glass's atoms and volume at 0 K. Springs kept the hot anions from pairing. So fast a quench leaves more disorder than a real glass has, and the composition may really crystallise or unmix. VASP then calculated the cells in r²SCAN+rVV10 at one k-point, without spin. A cell counts as relaxed if no force is over 0.15 eV/Å. A learned potential proposes how the ions follow a strain or a field, and directions in which it slides are pinned. That can leave one cell's modulus a fifth too high. The moduli are Voigt's averages, an upper bound. Neighbours are counted within 1.32 times the cation's usual distance to its three nearest anions, and their means are over the cations. The mean bond length averages each kind of bond's median. The formation energy is from the elements' crystals and molecules, whose runs had their own cutoff and k-meshes, with no correction. The electrons' responses are plain r²SCAN's. The spectrum is of independent electrons on a finer mesh, with the empty bands raised by HSE06's shift. Tauc's line is fitted where α is 30,000 to 200,000 per cm, and no gap is given where it ends well below the cells' lowest transitions. The index is at 633 nm, from ε∞ in a finite field, with that spectrum's dispersion.", "check_against_measurements": {"summary": "Against measurements on dense films and bulk glasses of oxides and oxynitrides, this method's mean error, and its root-mean-square error in a change, were: density 1% low and 5% (45 cases); Young's modulus 18% low and 21% (29 cases); index 1% high and 3% (34 cases); dielectric constant κ 3% low and 37% (76 cases); Tauc gap 13% low and 23% (31 cases, and 1 with no value). Over amorphous materials of all sorts, they were 1% high and 2% for 50 bond lengths, and 1% high and 13% for 53 coordination numbers. No formation energy or thermal conductivity was compared.", "properties": {"density": {"bar": "met", "least_change_taken_as_resolved": "12%"}, "Young's modulus": {"bar": "missed, with an error in a change of 21% (23% among films), against a bar of 11% and 64% for predicting no change", "least_change_taken_as_resolved": "26%"}, "refractive index": {"bar": "missed, with an error in a change of 4.1% among films, against a bar of 3.5% and 19% for predicting no change", "least_change_taken_as_resolved": "7%"}, "dielectric constant κ": {"bar": "missed, with an error in a change of 37% (45% among films), against a bar of 15% and 90% for predicting no change", "least_change_taken_as_resolved": "45%"}, "Tauc gap": {"bar": "missed, with an error in a change of 23%, against a bar of 9% and 39% for predicting no change", "least_change_taken_as_resolved": "26%"}, "mean bond length": {"bar": "missed, with an error in a change of 2.7% among films, against a bar of 2% and 22% for predicting no change", "least_change_taken_as_resolved": "4%"}, "mean coordination number": {"bar": "missed, with an error in a change of 13% (15% among films), against a bar of 10% and 69% for predicting no change", "least_change_taken_as_resolved": "17%"}}}, "density_g_per_cm3": {"mean": 2.818, "standard_error": 0.023, "cells": 6}, "youngs_modulus_gpa": {"mean": 119.829, "standard_error": 4.666, "cells": 6}, "refractive_index": {"mean": 1.671, "standard_error": 0.007, "cells": 4}, "static_dielectric_constant": {"mean": 7.687, "standard_error": 0.487, "cells": 4}, "tauc_gap_ev": {"mean": 5.498, "standard_error": 0.045, "cells": 4}, "mean_coordination": {"mean": 4.335, "standard_error": 0.04, "cells": 6}, "mean_bond_length_angstrom": {"mean": 1.846, "standard_error": 0.007, "cells": 6}, "formation_energy_ev_per_atom": {"mean": -2.564, "standard_error": 0.007, "cells": 6}, "reuss_lower_bound_on_youngs_modulus_gpa": 109.834, "neighbours": {"Mg": {"N": {"number": 0.939, "median_distance_angstrom": 2.163}, "O": {"number": 3.878, "median_distance_angstrom": 2.048}}, "N": {"Mg": {"number": 1.278, "median_distance_angstrom": 2.163}, "Si": {"number": 2.25, "median_distance_angstrom": 1.706}}, "O": {"Mg": {"number": 1.397, "median_distance_angstrom": 2.048}, "Si": {"number": 1.478, "median_distance_angstrom": 1.638}}, "Si": {"N": {"number": 1.149, "median_distance_angstrom": 1.706}, "O": {"number": 2.851, "median_distance_angstrom": 1.638}}}, "spectrum": {"note": "Near and below the gap it includes the defect states that so fast a quench leaves.", "photon_energy_ev": [4.5, 5.0, 5.5, 6.0, 6.5, 7.0, 7.5, 8.0, 8.5], "epsilon_2": [0.003, 0.02, 0.037, 0.096, 0.221, 0.37, 0.66, 0.984, 1.417]}, "notes_on_the_results": {"remarks": ["HSE06's highest filled and lowest empty levels at Γ, which may be a defect's, lie 4.99, 4.13, 4.57, 4.92 eV apart in the cells. It puts the six levels on each side of the gap 0.99 eV further apart, on average, than r²SCAN does.", "Tauc's line is fitted to the cells' mean r²SCAN spectrum of independent electrons, raised by that much, where α is 30,000 to 200,000 cm⁻¹. α first reaches 10,000 cm⁻¹ at 5.70 eV and 100,000 cm⁻¹ at 7.30 eV.", "The cells' own indices are 1.688, 1.656, 1.676, 1.665, and those cells' mean density is 2.802 g/cm³."]}, "run_times": ["melt and quench on the learned potential PET-MAD-S 1.6 (with VASP's single points, to correct its pressure), 6 runs (95 to 100 atoms): 4,976 to 5,059 s each on 4 vCPUs (AMD EPYC).", "r²SCAN+rVV10 relaxation in VASP, 6 runs (95 to 100 atoms): 266 to 344 s each on 16 vCPUs (AMD EPYC).", "r²SCAN response to a field in VASP, 4 runs (95 to 100 atoms): 356 to 996 s each on 16 vCPUs (AMD EPYC, Intel Xeon).", "r²SCAN+rVV10 force constants in VASP, 4 runs (95 to 100 atoms): 334 to 1,043 s each on 16 vCPUs (AMD EPYC, Intel Xeon).", "r²SCAN+rVV10 elastic constants in VASP, 6 runs (95 to 100 atoms): 812 to 981 s each on 16 vCPUs (AMD EPYC, Intel Xeon).", "HSE06 levels in VASP, 4 runs (95 to 100 atoms): 80 to 234 s each on 16 vCPUs (AMD EPYC, Intel Xeon).", "r²SCAN optical spectrum in VASP, 4 runs (95 to 100 atoms): 300 to 499 s each on 16 vCPUs (AMD EPYC, Intel Xeon)."]}